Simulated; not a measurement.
{"formula": "Sr3Ga2P4", "space_group": "C2/c", "property": "surface energy and band edges", "of": {"face": "(0 0 1)", "terminations": ["half a plane of Sr, with GaP at 1.14 Å beneath it as cut", "half a plane of Sr, with GaP at 1.14 Å beneath it as cut"]}, "method": {"name": "r²SCAN on a slab, with HSE06 for the band edges that are marked so", "program": "dft", "known_error": "In our tests on ten faces, ionisation energies were on average 0.4 eV off in HSE06 and 0.8 in r²SCAN, and up to 1.1 and 1.7 too low (MgO), and seven faces' affinities 0.3 and 0.4 eV off on average, and up to 0.9 and 1.2; the surface energy is untested."}, "notes": ["The band edges are the crystal's own, and leave out the face's states in the gap, which either side may hold.", "The cut leaves half of one plane on each side, and a face that ends in a whole plane can have very different values.", "The cut breaks 10.4 Sr–P (3.01 to 3.48 Å) and 3.0 Ga–P (2.38 Å) bonds per nm², for the two new faces together.", "The slab's two sides end in the same planes, but their atoms may lie differently, so its energy and stress are their means, and any pair of numbers has one for each.", "The slab is bare and stoichiometric. A learned potential (PET-OMat) chose its cut and starting positions, from which r²SCAN relaxed it, with its middle held. A reconstruction may have been missed.", "The remaining notes are on the crystal's structure and ground state.", "The gap in r²SCAN is typically 20 to 30% too narrow, by our tests."], "caution": "Some of these results are doubtful; see the notes after them.", "structure": {"cell": {"a": 13.201, "b": 10.219, "c": 6.661, "beta": 90.41}, "sites": [["Sr", "4e", 0, 0.1003, 0.25], ["Sr", "8f", 0.1235, 0.3712, 0.5393], ["Ga", "8f", 0.2037, 0.1205, 0.9174], ["P", "8f", 0.1194, 0.3231, 0.0224], ["P", "8f", 0.1581, 0.0817, 0.5757]], "relaxed_in": "r²SCAN", "starting_structure": "a calculated one from the Materials Project", "slab": {"atoms": 108, "thickness_A": 20.0, "surface_cell": {"a": 8.35, "b": 16.69, "gamma": 75.5}}}, "values": {"mean_surface_energy_J_per_m2": 0.66, "ionisation_energy_eV": [3.55, 3.5], "electron_affinity_eV": [2.12, 2.08], "ionisation_energy_hse06_eV": [3.74, 3.7], "electron_affinity_hse06_eV": [1.97, 1.93], "filled_surface_states_above_valence_top_eV": 0.21, "mean_tensile_surface_stress_averaged_over_directions_N_per_m": 0.2, "outer_atoms_move_out_from_slab_middle_A": [{"Sr": -0.01}, {"Sr": 0.02}]}, "ground_state": {"method": "r²SCAN", "program": "dft", "energy_above_hull_meV_per_atom": 0, "magnetic_order": "none"}, "notes_on_the_results": {"notes": ["Another cut of this face, which the learned potential puts about as low or lower, wasn't calculated to the end or failed a check.", "The remaining notes are on the crystal's structure and ground state.", "Learned potentials relaxed some other structures of this formula and put them higher, and DFT didn't calculate them, so one may still be lower."]}, "run_times": {"this_property": ["The learned potential PET-OMat, first guess at the structure, which DFT may not use (18 atoms): 8 s on 4 vCPUs (AMD EPYC).", "The learned potential PET-OMat, screening and relaxations of candidate slabs, 3 runs (at most 128 atoms): from 70 s (1 face) to 9.8 min (14 faces) on 16 vCPUs (AMD EPYC), summing to 12 min.", "r²SCAN relaxation in a fixed cell, 8 runs (cell with vacuum): from 19 s (36 atoms, 6 k-points, 5 steps) to 97 s (108 atoms, 4 k-points, 5 steps) on 16 vCPUs (AMD EPYC), summing to 6.6 min.", "r²SCAN single point, 17 runs: from 15 s (36 atoms, 12 k-points, cell with vacuum) to 7.7 min (108 atoms, 28 k-points, cell with vacuum) on 16 vCPUs (AMD EPYC), summing to 26 min.", "r²SCAN single point, 5 runs: from 12 s (18 atoms, 36 k-points) to 43 s (36 atoms, 4 k-points, cell with vacuum) on 4 vCPUs (AMD EPYC), summing to 2.3 min.", "r²SCAN single point with band energies, 4 runs (cell with vacuum): from 62 s (54 atoms, 12 k-points, bands at 20 k-points) to 6.9 min (108 atoms, 6 k-points, bands at 17 k-points) on 16 vCPUs (AMD EPYC), summing to 12 min.", "r²SCAN single point with band energies, 2 runs (18 atoms, bands at 1 k-point): 12 s (16 k-points) and 18 s (36 k-points) on 4 vCPUs (AMD EPYC).", "HSE06 single point with band energies (18 atoms, 36 k-points, bands at 4 k-points): 30 s on 32 vCPUs (AMD EPYC).", "HSE06 single point (72 atoms, 2 k-points, cell with vacuum): 41 min on 32 vCPUs (AMD EPYC).", "HSE06 single point, 3 runs (cell with vacuum): from 9.2 min (36 atoms, 4 k-points) to 28 min (72 atoms, 2 k-points) on 16 vCPUs (AMD EPYC), summing to 49 min.", "Together these used 51 vCPU-hours.", "These runs were for 5 cuts of its faces together."]}}